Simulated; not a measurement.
{"step": "Mo(N(CH3)2)4* → Mo(N(CH3)2)3* + N(CH3)2*", "covered_by": "H*, 20 in the cell, or 11.4 a nm²", "face": "Mo(110)", "about": "Part of a network of reactions for the thermal atomic layer deposition of Mo on itself. The slab was cut from the crystal at rev-vdW-DF2's lattice (a = 3.149 Å), and is 6.7 Å thick, with its lowest 50% of atoms held. In rev-vdW-DF2's tests of this slab with Cl, CO and an adatom, a finer k-mesh than the energies' moved an energy of adsorption by up to 0.03 eV (1.5%), a wider cell (where the site was the same) by 0.02 eV (0.8%), and more held layers by 0.02 eV (0.9%), where the percentages are of those energies' mean size. ", "method": "Plane-wave PAW DFT in our DFT code. rev-vdW-DF2 made the structures and vibrations, from starts that learned potentials proposed, and r²SCAN+rVV10, optB88-vdW and RPBE are single points on those structures. optB88-vdW is close kin to rev-vdW-DF2, so their agreement shows little. RPBE has no dispersion, so it binds large fragments too weakly, to the slab and to each other. A star marks what is adsorbed. Energies are electronic, with no zero-point energy unless they say so. PET-MAD ran with D3 dispersion. The slab is Mo100, with its lowest 50 atoms held, in a cell of 1.75 nm² by 25 Å, with a dipole correction. Its k-mesh is 2×2 shifted for structures and 3×3 for energies, which are extrapolated from a Gaussian smearing of 0.2 eV. Each energy had a search for lower electronic states. rev-vdW-DF2's also tested for a magnet, and the other methods have spin only where it found one. In a bond or a structure the slab's atoms are marked (s) and the layer's (l), and z is from the slab's highest atom under the layer alone. Atoms count as bonded within 1.22 times the sum of their covalent radii plus 0.1 Å, and hollows of different stacking aren't told apart. Wavenumbers are with the slab held still, so by the reduced mass the stretch of a bond to one of its atoms is too low, by up to about half where that atom is much the lighter. The layer is held still too, so the stretch of a heavy atom's bond to one of its light atoms can be several times too low. The layer's copies are spectators, and whatever the equation names is added to them. Every structure has that same count, which stay whole on the slab but are arranged anew, and its energy is taken against the layer alone, as its own search arranged it, which needn't be the lowest way. What is added can squeeze the spectators into the rest of a small cell, which can cost more than on a wide face at this coverage. Only a metal atom that is added, bare or in a complex, may bond to spectators, and not if one of its ligands is their like. Any other bond to one counts as another species, and so as another step. Whether such a layer would form, or last at a process's temperature, isn't tested here. Each reactant and product is at its lowest found, in a cell of its own with the whole layer. But Mo(N(CH3)2)4* was sought by landing the free molecule, so a lower form may lie behind a barrier. A path may pass through such a form, and the values still count from the given one.", "the_layer_alone_in_rev-vdW-DF2": {"copies_by_their_bonds": {"H to 3 Mo": 20}}, "search": "The learned potential PET-MAD began 18 scans and 40 guesses with the bonds half made, tried tops in 64 further arrangements of the spectators, and refined the lowest. DFT tried 3 of its lowest paths, and a lower one may exist. Moves between sites, of the spectators too, are taken to be faster than the step.", "known_errors": ["Against 15 barriers of small molecules on Ru, Rh, Ir and NiAl, derived from measurements (three are those of functionals that match molecular beams, one of them RPBE), the mean absolute error was 0.41 eV (46% of the mean size) in rev-vdW-DF2, 0.50 (55%) in r²SCAN+rVV10, 0.35 (39%) in optB88-vdW and 0.16 (18%) in RPBE. On average rev-vdW-DF2 put the 7 from the gas 0.56 eV (77%) too low, the 5 splittings on the surface 0.29 eV (31%) too low and the 3 recombinations 0.28 eV (22%) too high. In rev-vdW-DF2, 29 differences between them of over 0.2 eV (0.87 on average) were 58% off, and 86% had the right sign. So rev-vdW-DF2 missed our pass mark (0.2 eV and 25%, with differences under 50% off and 85% right in sign). RPBE met it. Trends between faces are barely tested. No measured case had a halogen, a precursor or a large ligand, or was on Mo or a silicide.", "In all 26 whole reactions that were checked against tabulated enthalpies (of metal halides, carbonyls and RuO₄), all four methods put the way from the gaseous precursor to the film too far uphill, by a mean 1.6 to 1.9 eV a molecule (47% to 57% of the mean size). Their spread doesn't show this error, and how it's shared among the steps is unknown.", "That check is of clean faces. Among spectators only two values were checked, water's binding among O on Ru and CO's barrier to burning among O on Rh (with 0.44 of a layer, against the measured 0.5), and the mean absolute error was 0.18 eV (20% of the mean size) in rev-vdW-DF2, 0.33 (37%) in r²SCAN+rVV10, 0.18 (21%) in optB88-vdW and 0.27 (30%) in RPBE. These are too few for a pass.", "A lower arrangement may exist. A fragment that is no step's reactant has seldom had such a start.", "Of 161 random states and tops on covered faces, a search twice as long from another seed found one lower by over 0.1 eV for 29 (18%), by 1.12 eV at most, and only a higher one for 25. It found one for 1 of the 2 that had none.", "In 14 random cases with no spin in the narrower cells, VASP's r²SCAN+rVV10 gave the saddles' heights over their two ends within 0.008 eV of this program's on average (1.0% of their mean size), and 0.04 eV at worst."], "outcome": "The top is a saddle that was converged on DFT's forces, with a negative curvature along its mode. DFT relaxations from its two sides gave the structures before and after it. Those could stop at 0.05 eV/Å, so either may be a shelf and no true minimum.", "top_above_the_reactants_eV": {"covered": {"rev-vdW-DF2": 0.15, "r²SCAN+rVV10": 0.19, "optB88-vdW": 0.16, "RPBE": 0.44, "range": "0.29 eV, 123% of their mean size (0.04 eV without RPBE)"}, "clean": {"rev-vdW-DF2": 0.05, "r²SCAN+rVV10": 0.05, "optB88-vdW": 0.04, "RPBE": -0.04}}, "top_above_the_free_molecule_eV": {"covered": {"rev-vdW-DF2": -2.77, "r²SCAN+rVV10": -3.11, "optB88-vdW": -2.79, "RPBE": 0.87, "range": "3.98 eV, 167% of their mean size (0.34 eV without RPBE)", "signs": "differ, but only by RPBE's"}, "clean": {"rev-vdW-DF2": -3.96, "r²SCAN+rVV10": -4.35, "optB88-vdW": -3.94, "RPBE": -0.52}}, "rise_of_the_top_from_the_clean_face_eV": {"rev-vdW-DF2": 1.19, "r²SCAN+rVV10": 1.24, "optB88-vdW": 1.15, "RPBE": 1.39, "range": "0.24 eV, 19% of their mean size (0.09 eV without RPBE)", "signs": "agree"}, "entrance": "PET-MAD pressed the molecule through the layer onto the slab and lifted it off in several ways, and DFT relaxed only the highest point of the lowest one or two, with the height of its centre held and springs that keep its bonds from stretching far, which can raise it. A point whose layer then moved by over 0.8 Å is passed over, so the easiest way in may be lower. It lay 2.3 Å from the slab, and at -1.05 eV against the free molecule in rev-vdW-DF2. So no clear barrier over the gas was seen, but the potential may hide one further in.", "rates": {"about": "By transition-state theory, at kT/h over the highest in free energy of the top and the two sides, with no tunnelling, diffusion or count of equivalent paths. Where two fragments meet, a constant is per site, and is to be multiplied by both coverages. The adsorbate's atoms vibrate harmonically on a rigid slab, with imaginary modes and those under 50 cm⁻¹ raised to that, which understates the entropy of what is loosely bound. They leave out the layer's own vibrations and the entropy of its arrangements. The products apart have no energy here, so no rise to them is counted.", "°C": [200, 300, 400], "forward": {"rev-vdW-DF2_zero_point_change_to_the_top_eV": -0.03, "rev-vdW-DF2_prefactor_over_the_top_at_300_°C_per_s": "1.4e+12", "log10_rate_constant_per_s": {"rev-vdW-DF2": [10.8, 11.0, 11.2], "r²SCAN+rVV10": [10.4, 10.7, 10.9], "optB88-vdW": [10.7, 11.0, 11.1], "RPBE": [7.7, 8.5, 9.0], "range": [3.1, 2.5, 2.2], "range_without_RPBE": [0.4, 0.3, 0.3]}}, "from_the_gas": {"about": "Of an ideal gas that is trapped at every collision, and then either leaves or takes this step, on 15 sites a nm². It assumes a free way to where the path begins, which may be a ready hole in the layer, so the real chance may be orders of magnitude lower.", "collisions_per_site_and_s_at_10_Pa": [4900.0, 4400.0, 4100.0], "log10_chance_per_collision_if_the_way_in_is_free": {"rev-vdW-DF2": [0.0, 0.0, 0.0], "r²SCAN+rVV10": [0.0, 0.0, 0.0], "optB88-vdW": [0.0, 0.0, 0.0], "RPBE": [-21.2, -19.3, -18.0], "range": [21.2, 19.3, 18.0], "range_without_RPBE": [0.0, 0.0, 0.0]}}}, "in_rev-vdW-DF2": {"apart": {"Mo(N(CH3)2)4*": "Mo to 3 Mo; N to 1 Mo (×3)"}, "along_the_path": {"before": {"eV_against_the_top_on_the_structures_mesh": -0.05, "parting_Mo1–N33_Å": 2.27, "bonded": "Mo to 4 Mo; N to 1 Mo (×3)"}, "top": {"eV_against_the_top_on_the_structures_mesh": 0.0, "parting_Mo1–N33_Å": 2.74, "bonded": "Mo to 4 Mo; N to 1 Mo (×3)"}, "after": {"eV_against_the_top_on_the_structures_mesh": -0.67, "parting_Mo1–N33_Å": 4.07, "bonded": "Mo to 3 Mo; N to 1 Mo (×2); N to 2 Mo"}}, "at_the_top": {"bonds_to_the_slab_Å": {"Mo1–Mo(s)": [2.58, 2.86, 2.9, 3.13], "N6–Mo(s)": [2.23], "N24–Mo(s)": [2.23], "N33–Mo(s)": [2.15]}, "own_bonds_Å": {"Mo1–N6": 2.23, "C2–N6": 1.48, "N6–C7": 1.48, "Mo1–C11": 2.69, "Mo1–N15": 1.99, "C11–N15": 1.45, "N15–C16": 1.44, "Mo1–N24": 2.16, "C20–N24": 1.48, "N24–C25": 1.48, "C29–N33": 1.48, "N33–C34": 1.47}, "bader_charge_e": -0.68, "bader_charges_e": {"Mo1": 1.09, "C2": 0.31, "N6": -1.06, "C7": 0.3, "C11": 0.31, "N15": -1.04, "C16": 0.34, "C20": 0.28, "N24": -1.09, "C25": 0.3, "C29": 0.3, "N33": -1.05, "C34": 0.31}, "work_function_eV": {"the_layer_alone": 4.84, "with_it": 3.61}, "wavenumbers_cm-1": "69i 72 78 89 98 105 137 144 157 162 171 187 193 205 220 227 228 240 246 262 266 271 274 284 292 310 317 333 361 384 395 427 443 447 494 502 538 547 579 889 892 896 909 974 979 984 1028 1040 1051 1054 1061 1071 1076 1081 1090 1101 1109 1113 1138 1160 1163 1165 1216 1363 1366 1369 1379 1382 1391 1394 1398 1401 1402 1406 1407 1411 1418 1425 1426 1429 1433 1437 1442 1444 1455 1460 1474 2838 2853 2854 2859 2869 2877 2883 2885 2888 2890 2894 2896 2901 2925 2931 2942 2954 2959 2972 3008 3016 3019 3113 3195", "to_the_nearest_spectators_Å": ["H21–H(l) 1.88", "H26–H(l) 1.97", "H36–H(l) 2.07"], "structure_Å": "Mo1 0.00 0.00 2.24; C2 2.97 -0.21 2.91; H3 2.94 0.77 2.41; H4 2.83 -0.05 3.99; H5 3.97 -0.66 2.76; N6 1.92 -1.11 2.38; C7 2.13 -2.33 3.20; H8 1.85 -2.15 4.26; H9 1.58 -3.20 2.83; H10 3.20 -2.60 3.18; C11 0.12 0.75 4.82; H12 -0.48 1.50 5.37; H13 0.91 0.37 5.50; H14 -0.56 -0.11 4.61; N15 0.67 1.30 3.59; C16 1.53 2.43 3.85; H17 0.98 3.24 4.35; H18 1.95 2.82 2.91; H19 2.37 2.15 4.52; C20 -2.63 -1.42 2.98; H21 -3.09 -0.51 2.61; H22 -3.33 -2.26 2.79; H23 -2.50 -1.33 4.07; N24 -1.35 -1.68 2.30; C25 -0.90 -2.94 2.94; H26 -0.10 -3.43 2.38; H27 -1.74 -3.64 3.00; H28 -0.54 -2.75 3.97; C29 -3.27 1.65 3.16; H30 -2.98 1.34 4.18; H31 -3.77 2.63 3.25; H32 -4.02 0.96 2.76; N33 -2.08 1.78 2.29; C34 -1.45 3.02 2.78; H35 -1.27 2.97 3.87; H36 -0.48 3.21 2.30; H37 -2.11 3.89 2.61; Mo(s) -1.23 -1.43 0.09; Mo(s) -2.03 1.26 0.21; Mo(s) 1.60 -1.28 0.19; Mo(s) 0.62 1.17 0.03; H(l) -3.51 0.17 0.90; H(l) 1.04 -2.95 0.86; H(l) 1.08 2.84 0.98"}}, "notes": ["Where a top lies below the reactants or the products, the barrier is only the rise to the higher of those.", "In RPBE the reactant lies above the free molecule at this structure, so barriers and rates from that state mean little there."], "doubts": ["Some of these results are doubtful; see the notes after them."], "notes_on_the_results": {"doubts": ["In rev-vdW-DF2 1 of 4 starts of Mo(N(CH3)2)4* on the clean face didn't stay as they were. The lowest of those became Mo(N(CH3)2)3* + N(CH3)2*, 0.15 eV above the given state, which may be short-lived."]}, "run_times": ["a search for a fragment's layers with the learned potential PET-MAD (142 atoms): 2,122 s on 16 vCPUs (AMD EPYC).", "anneals by molecular dynamics, and relaxations with a learned potential, and not DFT (120 atoms): 104 s on one shared H100.", "relaxations with a learned potential, and not DFT (120 atoms): 1 s on one shared H100.", "rev-vdW-DF2 relaxation of a slab in our DFT code, 4 runs (120 atoms): 72 to 83 s each on 16 vCPUs (AMD EPYC).", "rev-vdW-DF2 single point on a slab in our DFT code, with a search for lower electronic states, 4 runs (120 to 157 atoms): 46 to 916 s each on 16 vCPUs (AMD EPYC).", "a search for a fragment's poses with the learned potential PET-MAD (137 atoms): 849 s on 16 vCPUs (AMD EPYC).", "a search for a step's saddles with the learned potential PET-MAD, 2 runs (137 to 157 atoms): 1,528 to 1,984 s each on 16 vCPUs (AMD EPYC).", "a search for a fragment's poses among spectators with the learned potential PET-MAD (157 atoms): 1,043 s on 16 vCPUs (AMD EPYC).", "rev-vdW-DF2 search for a saddle and its ends in our DFT code, with the learned potential PET-MAD choosing the steps (157 atoms): 1,765 s on 16 vCPUs (AMD EPYC).", "r²SCAN+rVV10 single point on a slab in our DFT code, with a search for lower electronic states, 2 runs (120 to 157 atoms): 276 to 389 s each on 16 vCPUs (AMD EPYC).", "optB88-vdW single point on a slab in our DFT code, with a search for lower electronic states, 2 runs (120 to 157 atoms): 72 to 135 s each on 16 vCPUs (AMD EPYC).", "RPBE single point on a slab in our DFT code, with a search for lower electronic states, 2 runs (120 to 157 atoms): 81 to 107 s each on 16 vCPUs (AMD EPYC).", "rev-vdW-DF2 force constants of an adsorbate by finite differences in our DFT code, 7 runs (157 atoms): 1,047 to 1,708 s each on 16 vCPUs (AMD EPYC)."]}